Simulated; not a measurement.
{"formula": "Mg2GeO4", "space_group": "Imma", "property": "point defect", "of": {"defect": "Ge on Mg's site", "site": ["Mg", "4c", 0.25, 0.25, 0.25]}, "method": {"name": "HSE06 supercell at one k-point, with the atoms held where r²SCAN left them after a search in PBEsol, and corrected for its size", "program": "VASP 6.6.1, with our DFT code for the band gap and the permittivities, and pydefect 0.10.1 for the correction"}, "notes": ["Charges from +2 to 0 were calculated, in a supercell of 84 atoms whose images lie 10.2 Å apart. There, at one mean-value k-point, away from Γ, VASP relaxed twelve defect structures with PBEsol, and then, with r²SCAN, the best at each charge that the defect held. A relaxation stops, often at its first step in the second functional, once it is predicted to gain under 4 meV more in the first or 8 meV in the second, and that gain is counted. One that runs out of steps may have up to 50 meV left. The size correction (after Kumagai and Oba) uses a static permittivity of 7.1 to 12.8 by axis. Of two sites it is on the one that is lowest at a charge of +2, by 0.51 eV in PBEsol. Its other charges were started only there, and on another site its levels may differ.", "Only the nearest neighbours are listed, so longer bonds may be left out.", "The remaining notes are on the crystal's structure and ground state.", "The gap in r²SCAN is typically 20 to 30% too narrow, by our tests."], "caution": "Some of these results are doubtful; see the notes after them.", "values": {"host_band_gap_eV": 4.93, "stable_charges": null, "transition_levels": [{"charges": "+2/0", "above_valence_band_eV": null, "below_conduction_band_eV": null}]}, "structure": {"cell": {"a": 5.891, "b": 5.871, "c": 8.355}, "sites": [["Mg", "4c", 0.25, 0.25, 0.25], ["Mg", "4e", 0, 0.25, 0.6396], ["Ge", "4a", 0, 0, 0], ["O", "8h", 0, 0.0141, 0.2208], ["O", "8i", 0.2221, 0.25, 0.0007]], "relaxed_in": "r²SCAN", "starting_structure": "a guess, made by putting other elements into another crystal's structure, and relaxing or resizing it with learned potentials"}, "ground_state": {"method": "r²SCAN", "program": "our DFT code", "energy_above_hull_meV_per_atom": 52, "magnetic_order": "none"}, "notes_on_the_results": {"notes": ["VASP then ran HSE06 on three of the defect's structures and on the perfect cell, with the atoms held. Those are the states that were stable in r²SCAN or might become so, and the hybrid hasn't tested any other charge. The valence-band top is the perfect cell's highest level, moved by r²SCAN's step from its k-point to the true top, and the gap of 4.9 eV is HSE06's by our DFT code.", "As the Fermi level rises through the gap, the defect's charge seems to go from +2 to 0. (+2/0) isn't settled: at a charge of +1, the study in r²SCAN, with self-interaction taken out, traps its electron, and the hybrid binds it less than that study does, and by under 0.6 eV if at all, on a structure from that study. Whatever that state's energy, the charges +2 and 0 cross 4.53 eV above the valence-band top and 0.39 eV below the conduction-band bottom. The charge of 0 may not be stable at all, since the state at a charge of +1 may lie lower. No negative state was found to be stable in the gap.", "Counting from the valence-band top, the study from r²SCAN's energies, in the same gap, has (+2/+1) at 3.88 eV; (+1/0) not settled. That study's energy at a charge of +1 isn't plain r²SCAN's, whose self-interaction tends to spread a carrier. The trapped electron's energy is taken from its orbital, as calculated in the same structure without that carrier. Not all of that study's levels are settled.", "At a charge of +2, it has 6 O at 1.89 to 1.95 Å, where Mg had 6 O at 2.04 to 2.09 Å. At a charge of 0, it has 6 O at 2.19 to 2.23 Å, where Mg had 6 O at 2.04 to 2.09 Å.", "With self-interaction taken out, the study in r²SCAN traps an electron 1.05 eV from the conduction-band bottom, at a charge of +1. Methods can differ by half an eV or more on such a carrier, even on one structure.", "No run was made at a negative charge, since the search stops where PBEsol shows no level of the defect's own for more electrons, so such a state isn't ruled out.", "These further numbers aren't settled. A state at a charge of +1 isn't counted, since a carrier is bound less than in r²SCAN with its self-interaction taken out. If it is counted, then by HSE06's own states, at +2, +1 and 0, the metastable (+2/+1) lies 0.25 eV below the conduction-band bottom.", "HSE06 often makes so wide a gap too narrow, by a few tenths of an eV or, in the widest, by over 2 eV, so levels may lie further from one edge or both than is given, and one just inside the true gap may be missed.", "The remaining notes are on the crystal's structure and ground state.", "The crystal lies 52 meV per atom above another structure of this formula, a measured one (COD 9010486) in space group Fd-3m."], "on_the_method": {"known_error": "This sort of defect wasn't checked systematically, but donors' levels deeper than 0.1 eV were 0.3 eV from measured ones on average, and anion vacancies' 0.5 eV."}}, "run_times": {"this_property": ["Our DFT code, r²SCAN single point (14 atoms, 72 k-points): 4 s on 4 vCPUs (AMD EPYC).", "Our DFT code, HSE06 single point with band energies (14 atoms, 48 k-points, bands at 2 k-points): 36 s on 16 vCPUs (AMD EPYC).", "Our DFT code, r²SCAN single point with band energies (14 atoms, 5×5×5 k-mesh, bands at 4 k-points): 5 s on 4 vCPUs (AMD EPYC).", "Our DFT code, r²SCAN DFPT Γ-point phonons, permittivity and Born charges with their ground state (14 atoms, 72 k-points, further k-points of its own for the field's response): 20 s on 16 vCPUs (AMD EPYC).", "pydefect, finite-size charge corrections, 17 runs: 2 to 3 s each on 4 vCPUs, summing to 37 s.", "Its runs, timed or not, include those on the perfect crystal, and the semilocal search for the defect's structures."]}}